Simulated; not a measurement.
{"formula": "NaErO2", "space_group": "C2/c", "property": "point defect", "of": {"defect": "O vacancy", "site": ["O", "8f", 0.2056, 0.4365, 0.2082]}, "method": {"name": "HSE06 supercell at one k-point, with the atoms held where r²SCAN left them after a search in PBEsol, and corrected for its size", "program": "VASP 6.6.1, with our DFT code for the band gap and the permittivities, and pydefect 0.10.1 for the correction", "known_error": "Seven anion vacancies' levels were 0.5 eV from measured ones on average."}, "notes": ["Charges from +2 to −2 were calculated, in a supercell of 64 atoms whose images lie 9.8 Å apart. There, at one mean-value k-point, away from Γ, VASP relaxed eleven defect structures with PBEsol, and then, with r²SCAN, the best at each charge that the defect held. A relaxation stops, often at its first step in the second functional, once it is predicted to gain under 4 meV more in the first or 8 meV in the second, and that gain is counted. One that runs out of steps may have up to 50 meV left. The size correction (after Kumagai and Oba) uses a static permittivity of 10.8 to 19.1 by axis. Of two sites it is on the one that is lowest at a charge of +2, by 0.14 eV in PBEsol. Its other charges were started only there, and on another site its levels may differ.", "The remaining notes are on the crystal's structure and ground state.", "Er is calculated as trivalent, with its 4f electrons held in the core, so their moment and levels are left out. Its PAW file is pslibrary's, regenerated with an added f projector that was set by agreement with VASP.", "The gap in r²SCAN is usually too narrow, but the 4f levels that are left out, above all Pr's and Tb's, can really lie inside a wide gap, and make the real one narrower still."], "caution": "Some of these results are doubtful; see the notes after them.", "structure": {"cell": {"a": 6.565, "b": 13.037, "c": 5.847, "beta": 122.92}, "sites": [["Na", "4e", 0, 0.0557, 0.25], ["Na", "4e", 0, 0.8198, 0.25], ["Er", "4e", 0, 0.3067, 0.25], ["Er", "4e", 0, 0.5672, 0.25], ["O", "8f", 0.2056, 0.4365, 0.2082], ["O", "8f", 0.2296, 0.3119, 0.7099]], "relaxed_in": "r²SCAN", "starting_structure": "a measured one from the Crystallography Open Database"}, "values": {"host_band_gap_eV": 5.87, "stable_charges": [2, 1, 0], "transition_levels": [{"charges": "+2/+1", "above_valence_band_eV": 2.7, "below_conduction_band_eV": 3.17}, {"charges": "+1/0", "above_valence_band_eV": 4.1, "below_conduction_band_eV": 1.78}]}, "ground_state": {"method": "r²SCAN", "program": "our DFT code", "energy_above_hull_meV_per_atom": 0, "magnetic_order_without_4f_moments": "none"}, "notes_on_the_results": {"notes": ["VASP then ran HSE06 on five of the defect's structures and on the perfect cell, with the atoms held. Those are the states that were stable in r²SCAN or might become so, and the hybrid hasn't tested any other charge. The valence-band top is the perfect cell's highest level, moved by r²SCAN's step from its k-point to the true top, and the gap of 5.9 eV is HSE06's by our DFT code. The 4f electrons of Er are held in the core, so any band edge, level or trapping that they would bring is left out.", "As the Fermi level rises through the gap, the defect's charge goes from +2 to +1, then 0. (+2/+1) lies 2.70 eV above the valence-band top and 3.17 eV below the conduction-band bottom. (+1/0) lies 4.10 eV above the valence-band top and 1.78 eV below the conduction-band bottom. No negative state was found to be stable in the gap (though the crossing (0/−1) lies only 0.12 eV inside the conduction band).", "Counting from the valence-band top, the study from r²SCAN's energies, in the same gap, has (+2/+1) at 2.68 eV; (+1/0) at 4.14 eV.", "At a charge of +2, its 3 nearest Er (at first 2.26 Å away) move about 0.2 Å outwards, and its 3 nearest Na (at first 2.37 to 2.67 Å away) move about 0.2 Å outwards. At a charge of +1, with one unpaired electron and 69% of the atoms' spin on three Er, its 3 nearest Er (at first 2.26 Å away) move about 0.15 Å outwards, and its 3 nearest Na (at first 2.37 to 2.67 Å away) move about 0.1 Å outwards. At a charge of 0, its 3 nearest Er (at first 2.26 Å away) move about 0.05 Å outwards, and its 3 nearest Na (at first 2.37 to 2.67 Å away) move by under 0.05 Å on average.", "HSE06 often makes so wide a gap too narrow, by a few tenths of an eV or, in the widest, by over 2 eV, so levels may lie further from one edge or both than is given, and one just inside the true gap may be missed."]}, "run_times": {"this_property": ["Our DFT code, r²SCAN single point (16 atoms, 48 k-points): 14 s on 4 vCPUs (AMD EPYC).", "Our DFT code, HSE06 single point with band energies (16 atoms, 36 k-points, bands at 2 k-points): 74 s on 16 vCPUs (AMD EPYC).", "Our DFT code, r²SCAN single point with band energies (16 atoms, 90 k-points, bands at 4 k-points): 19 s on 4 vCPUs (AMD EPYC).", "Our DFT code, r²SCAN DFPT Γ-point phonons, permittivity and Born charges with their ground state (16 atoms, 48 k-points, 576-point k-mesh for the field's response in a reduced basis): 6.7 min on 16 vCPUs (AMD EPYC).", "pydefect, finite-size charge corrections, 17 runs: 2 to 4 s each on 4 vCPUs (AMD EPYC), summing to 43 s.", "Its runs, timed or not, include those on the perfect crystal, and the semilocal search for the defect's structures."]}}